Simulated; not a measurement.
{"formula": "K2CdZr3S8", "space_group": "R3m", "property": "Bader charges", "method": {"name": "r²SCAN+rVV10, with Bader's analysis of the density", "program": "our DFT code", "known_error": "In our tests on over 100 crystals, our DFT code's and VASP's mean charges of an element differed by 0.01 e in the median, and by about 0.3 e at most, in perchlorates, where our DFT code's match a calculation with all the electrons."}, "notes": ["Sites are numbered by element in the order of the structure's list, and are given only where an element's atoms differ by 0.05 e or more.", "A Bader charge is not an oxidation state: in a salt it's usually smaller, and in an alloy it also counts how the atoms share the space.", "Our own script averages the atoms' charges, and gives any maximum of the density on a bond between two like atoms of a non-metal or metalloid to those atoms.", "The remaining notes are on the crystal's structure and ground state.", "The gap in r²SCAN+rVV10 is typically 20 to 30% too narrow, by our tests."], "structure": {"cell": {"a": 7.51, "c": 23.481}, "sites": [["K", "3a", 0, 0, 0], ["K", "3a", 0, 0, 0.3489], ["Cd", "3a", 0, 0, 0.5067], ["Zr", "9b", 0.1644, 0.8356, 0.831], ["S", "3a", 0, 0, 0.2231], ["S", "3a", 0, 0, 0.7688], ["S", "9b", 0.161, 0.839, 0.1041], ["S", "9b", 0.1764, 0.8236, 0.5611]], "relaxed_in": "r²SCAN+rVV10", "starting_structure": "a calculated one from the Alexandria database"}, "values": {"mean_charges_e": {"K": 0.85, "Cd": 1.02, "Zr": 2.23, "S": -1.17}, "charges_of_unlike_sites_e": {"S1": -1.21, "S2": -1.16, "S3": -1.2, "S4": -1.14}, "mean_basin_volumes_Å3": {"K": 22.4, "Cd": 16.2, "Zr": 12.4, "S": 31.5}}, "ground_state": {"method": "r²SCAN+rVV10", "program": "our DFT code", "energy_above_hull_meV_per_atom": 18, "magnetic_order": "none"}, "notes_on_the_results": {"notes": ["The basins leave out 8% of the cell, where the density is under 0.001 electrons per bohr³."]}, "run_times": {"this_property": ["Our DFT code, r²SCAN+rVV10 single point with Bader charges (14 atoms, 100 k-points): 57 s on 4 vCPUs (Intel Xeon)."]}}